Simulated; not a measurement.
{"conductor": "Ir (fcc)", "boundary": "Σ7 (321)[-111] symmetric tilt boundary", "disorientation_deg": 38.2, "guest": "C", "series": ["The resistance that guests add to the Σ7 (321)[-111] symmetric tilt boundary of Ir (fcc)", "The resistance that C adds to conductors' grain boundaries"], "method": "Landauer transmission at zero bias between two semi-infinite perfect crystals, from plane-wave PAW DFT in our DFT code, in r²SCAN, PBEsol, LAK (the meta-GGA of Lebeda, Aschebrock and Kümmel) and PBEsol+SOC (with spin–orbit coupling), all on one structure. The junction's potential comes from a slab of 95 atoms, with about 15 Å or more of each crystal, k-points that span 38 Å or more, a Gaussian smearing of 0.1 eV and no search for lower electronic states. Each crystal's potential comes from a bulk run of its own. The plane waves fade out smoothly around 570 eV in r²SCAN, 390 eV in PBEsol, 570 eV in LAK and 390 eV in PBEsol+SOC. The conductance per area, G, is averaged over the electrons' energies at 300 K, with the atoms at rest, and is summed over 570 inequivalent k-points in r²SCAN, which the program refined. With G₁ and G₂ the perfect crystals' ballistic conductances, the specific resistance is 1/G − (1/G₁ + 1/G₂)/2, a formula that takes the arriving electrons' directions to be randomised. 1 fΩ m² is 10⁻¹⁵ Ω m². Those sizes and methods are of the cell with 3.62 guests per nm². The clean boundary has the same cutoffs, in its own repeat.", "structure_found_by": "The clean boundary is flat, ordered and at 0 K. 1,725 trials on interatomic potentials, ranked by the learned potential PET-MAD, proposed its forms. r²SCAN relaxed the best in a periodic bicrystal, whose boundaries are about 13 Å apart, and this is the lowest that ended soundly, or the simplest that ties with it. It was then set between two perfect crystals at r²SCAN's lattice, which were held at the offset of that bicrystal's grains, and r²SCAN relaxed the 19 Å between them again, in a slab with about 7 Å or more of each. At 1.21 guests per nm², a learned potential proposed the guest's sites, r²SCAN relaxed 7 of them, and the lowest sound one was taken. Each denser cell starts from that site in a smaller repeat, with no new search, so it needn't be the lowest form at its coverage, and whether it would form wasn't calculated. Every cell was relaxed as a bicrystal with guests at one of its two boundaries, whose grains could part and slide, and then between perfect crystals as the clean one was. The guests are an ordered array, and not a random one. The dilute guest had no moment over 0.1 μB, so no cell has spin.", "tests": "On 15 ordered grain boundaries in 11 conductors, 25 Å of each crystal in the slab changed the resistance by at most 0.5%. Relaxing a region about 10 Å thicker around each of those boundaries changed its resistance by at most 2%. As a second code, SIESTA with TBtrans repeated 200 of our smaller ordered boundaries in PBEsol, on the same structures and by the same formula. Of those, 95 had a guest, and 183 were drawn at random. It gave no result on 2 more. Our DFT code's whole resistance differed from SIESTA's by a median 1.3%, and by at most 20%. In seven null tests, in which the guest was the host's own atom in a shaken supercell, the resistance came within 1.5% of the clean boundary's, and our margin for a real change is twice that. Without the refined run, what the guests add in the main method moved by a median 0.2% of the clean boundary's resistance, and by at most 3%, in 51 cells of 19 cases. A null test at copper's coherent twin was then 3.6% off, so without that run the margin is 7% at a boundary that reflects under a tenth.", "lab_check": "We found no usable measurement of what a known amount of an impurity adds to a boundary's resistance. On elemental metals' clean boundaries this method missed its lab check, as in earlier studies, since real polycrystals resisted up to several times as much.", "the_dilute_site": {"about": "In r²SCAN, PBEsol and RPBE, on r²SCAN's structures, scaled to each method's lattice, at a fixed length and at 0 K. A negative energy favours the boundary over the guest's lowest site in the bulk. In 20 tests, twice the area moved such an energy by about 0.04 eV on average (3 to 6% of the mean size), and by 0.2 eV at most. The lab check above isn't of these energies.", "sort": "an added atom", "distance_from_the_boundary's_plane_A": 0.91, "segregation_energy_eV": {"r²SCAN": -1.45, "PBEsol": -1.38, "RPBE": -1.28}}, "by_coverage": [{"guests_per_nm2": 1.21, "guests'_spacing_along_their_rows_and_between_those_A": [8.6, 9.6], "doubts": ["Some of these results are doubtful; see the notes after them."], "results": {"r²SCAN": {"specific_resistance_fOhm_m2": 0.692, "conductance_per_fOhm_m2": 0.8389, "perfect_crystal's_ballistic_conductance_per_fOhm_m2": 2.0, "percent_of_channels_reflected": 58.1, "program's_estimate_of_the_k_sum's_error_in_the_conductance_percent": 0.9}, "PBEsol": {"specific_resistance_fOhm_m2": 0.669, "conductance_per_fOhm_m2": 0.8592, "perfect_crystal's_ballistic_conductance_per_fOhm_m2": 2.02, "percent_of_channels_reflected": 57.4, "program's_estimate_of_the_k_sum's_error_in_the_conductance_percent": 1.0}, "LAK": {"specific_resistance_fOhm_m2": 0.738, "conductance_per_fOhm_m2": 0.803, "perfect_crystal's_ballistic_conductance_per_fOhm_m2": 1.97, "percent_of_channels_reflected": 59.2, "program's_estimate_of_the_k_sum's_error_in_the_conductance_percent": 1.0}, "PBEsol+SOC": {"specific_resistance_fOhm_m2": 0.698, "conductance_per_fOhm_m2": 0.8189, "perfect_crystal's_ballistic_conductance_per_fOhm_m2": 1.91, "percent_of_channels_reflected": 57.2, "program's_estimate_of_the_k_sum's_error_in_the_conductance_percent": 0.9}}, "clean_boundary's_specific_resistance_fOhm_m2": {"r²SCAN": 0.755, "PBEsol": 0.724, "LAK": 0.816, "PBEsol+SOC": 0.743}, "added_resistance_fOhm_m2": {"r²SCAN": -0.063, "PBEsol": -0.055, "LAK": -0.079, "PBEsol+SOC": -0.045}, "added_as_percent_of_the_clean": {"r²SCAN": -8, "PBEsol": -8, "LAK": -10, "PBEsol+SOC": -6}, "agreement": "All 4 methods with a value have it lower the resistance, by 6% to 10%.", "in_r²SCAN": {"guest's_neighbours_within_1.25_times_its_shortest_bonds_A": {"Ir": [1.98, 2.0, 2.0, 2.03, 2.05]}, "widening_over_the_clean_boundary_A": 0.08, "grains'_slide_from_the_start_A": 0.02, "largest_change_in_a_distance_under_3.5_A_from_the_start_A": 0.03, "guest's_Bader_charge_e": -0.58}, "notes_on_the_results": {"doubts": ["In r²SCAN and PBEsol and LAK and PBEsol+SOC this cell or the clean one lacks the second, refined self-consistent run, so their difference is less sure."]}}, {"guests_per_nm2": 3.62, "guests'_spacing_along_their_rows_and_between_those_A": [4.7, 5.9], "doubts": ["Some of these results are doubtful; see the notes after them."], "results": {"r²SCAN": {"specific_resistance_fOhm_m2": 0.676, "conductance_per_fOhm_m2": 0.8513, "perfect_crystal's_ballistic_conductance_per_fOhm_m2": 2.0, "percent_of_channels_reflected": 57.5, "program's_estimate_of_the_k_sum's_error_in_the_conductance_percent": 0.9}, "PBEsol": {"specific_resistance_fOhm_m2": 0.66, "conductance_per_fOhm_m2": 0.865, "perfect_crystal's_ballistic_conductance_per_fOhm_m2": 2.02, "percent_of_channels_reflected": 57.1, "program's_estimate_of_the_k_sum's_error_in_the_conductance_percent": 0.9}, "LAK": {"specific_resistance_fOhm_m2": 0.709, "conductance_per_fOhm_m2": 0.8226, "perfect_crystal's_ballistic_conductance_per_fOhm_m2": 1.97, "percent_of_channels_reflected": 58.3, "program's_estimate_of_the_k_sum's_error_in_the_conductance_percent": 0.9}, "PBEsol+SOC": {"specific_resistance_fOhm_m2": 0.701, "conductance_per_fOhm_m2": 0.8163, "perfect_crystal's_ballistic_conductance_per_fOhm_m2": 1.91, "percent_of_channels_reflected": 57.3, "program's_estimate_of_the_k_sum's_error_in_the_conductance_percent": 1.0}}, "clean_boundary's_specific_resistance_fOhm_m2": {"r²SCAN": 0.755, "PBEsol": 0.724, "LAK": 0.816, "PBEsol+SOC": 0.743}, "added_resistance_fOhm_m2": {"r²SCAN": -0.079, "PBEsol": -0.064, "LAK": -0.107, "PBEsol+SOC": -0.042}, "added_as_percent_of_the_clean": {"r²SCAN": -11, "PBEsol": -9, "LAK": -13, "PBEsol+SOC": -6}, "agreement": "All 4 methods with a value have it lower the resistance, by 6% to 13%.", "in_r²SCAN": {"guest's_neighbours_within_1.25_times_its_shortest_bonds_A": {"Ir": [2.0, 2.0, 2.01, 2.04, 2.06]}, "widening_over_the_clean_boundary_A": 0.24, "grains'_slide_from_the_start_A": 0.06, "largest_change_in_a_distance_under_3.5_A_from_the_start_A": 0.23, "guest's_Bader_charge_e": -0.57}, "notes_on_the_results": {"doubts": ["The methods differ by more than twofold on what the guest adds, so its size is unsettled.", "In r²SCAN and PBEsol and LAK and PBEsol+SOC this cell or the clean one lacks the second, refined self-consistent run, so their difference is less sure."]}}], "the_boundary": {"about": "In r²SCAN, for the clean boundary in the periodic bicrystal. A bond joins atoms within 3.28 Å. An atom is disturbed if its neighbours lie, as a root mean square, over a tenth of the shortest bond from their places in either grain.", "lattice_constants_A": [3.845, 3.845, 3.845], "energy_J_m2": 1.521, "excess_volume_A3_per_A2": 0.28, "repeat's_area_A2": 27.7, "the_boundary's_plane_is": "a glide plane", "disturbed_atoms_per_nm2": 36.2, "net_bonds_missing_per_nm2": 28.9, "shortest_distances_A": {"bicrystal": {"Ir–Ir": 2.52}, "bulk": {"Ir–Ir": 2.72}}}, "structure_at_3.62_guests_per_nm2": {"guest's_place_among_the_atoms_between_counted_from_0": 17, "repeat_in_the_plane_A": [[4.4398, 4.1531, 0.0], [-2.2199, 4.1531, 0.0]], "lower_crystal": {"fills_the_heights_below_A": 3.224, "vectors_A": [[-2.2199, 4.1531, 0.0], [-4.4398, -4.1531, 0.0], [0.0, -2.6698, 0.5138]], "atoms_A": [["Ir", -0.56, 5.494, 6.05]]}, "atoms_between_A": [["Ir", 1.658, 2.238, 3.479], ["Ir", -0.57, 3.717, 3.993], ["Ir", -0.565, 1.053, 4.51], ["Ir", 1.654, 6.685, 5.023], ["Ir", 1.653, 4.016, 5.536], ["Ir", -0.565, 5.502, 6.045], ["Ir", -0.56, 2.828, 6.571], ["Ir", 3.874, 4.316, 7.077], ["Ir", 1.648, 5.8, 7.58], ["Ir", 1.664, 3.123, 8.107], ["Ir", -0.564, 4.601, 8.589], ["Ir", -0.558, 1.928, 9.131], ["Ir", 1.66, 7.586, 9.642], ["Ir", 1.699, 4.881, 10.163], ["Ir", 1.625, 2.261, 10.745], ["Ir", -0.582, 3.653, 11.192], ["Ir", 3.858, 5.125, 11.735], ["C", 0.543, 5.186, 11.846], ["Ir", 1.77, 6.765, 12.243], ["Ir", 0.605, 2.55, 13.35], ["Ir", 0.548, 5.155, 13.847], ["Ir", 2.825, 3.787, 14.263], ["Ir", 2.818, 6.436, 14.769], ["Ir", 0.576, 0.795, 15.321], ["Ir", 0.576, 3.452, 15.821], ["Ir", 0.58, 6.153, 16.364], ["Ir", 2.797, 4.655, 16.847], ["Ir", -1.636, 3.169, 17.358], ["Ir", 0.57, 1.687, 17.896], ["Ir", 0.575, 4.369, 18.403], ["Ir", 2.8, 2.885, 18.91], ["Ir", 2.794, 5.546, 19.43], ["Ir", -1.646, 4.059, 19.937], ["Ir", 0.574, 2.577, 20.445], ["Ir", 0.576, 5.253, 20.971], ["Ir", 2.79, 3.767, 21.478], ["Ir", 2.799, 6.44, 21.997]], "upper_crystal": {"fills_the_heights_above_A": 22.251, "vectors_A": [[2.2199, -4.1531, 0.0], [4.4398, 4.1531, 0.0], [0.0, 2.6698, 0.5138]], "atoms_A": [["Ir", 2.798, 2.873, 18.911]]}}, "run_times": ["r²SCAN relaxation between two leads, in our DFT code (64 atoms): 19 s on one H200.", "r²SCAN relaxation of a bicrystal and its third vector, in our DFT code, 2 runs (144 to 145 atoms): 160 to 550 s each on 32 vCPUs (AMD EPYC 9755).", "r²SCAN relaxation between two leads, in our DFT code, 2 runs (65 to 193 atoms): 185 to 1,439 s each on 32 vCPUs (AMD EPYC 9755, Intel Xeon).", "r²SCAN transmission in our DFT code, 2 runs (95 to 283 atoms): 86 to 539 s each on one H100.", "PBEsol transmission in our DFT code, 2 runs (95 to 283 atoms): 63 to 355 s each on one H100.", "LAK transmission in our DFT code, 2 runs (95 to 283 atoms): 108 to 532 s each on one H100.", "PBEsol+SOC transmission in our DFT code, 3 runs (94 to 283 atoms): 211 to 4,177 s each on one H100.", "r²SCAN transmission in our DFT code (94 atoms): 1,528 s on 32 vCPUs (AMD EPYC 9755).", "PBEsol transmission in our DFT code (94 atoms): 933 s on 32 vCPUs (AMD EPYC 9755).", "LAK transmission in our DFT code (94 atoms): 661 s on 32 vCPUs (AMD EPYC).", "r²SCAN relaxation of a bicrystal and its third vector, in our DFT code, 2 runs (48 to 49 atoms): 71 to 172 s each on 16 vCPUs (Intel Xeon 6975P-C)."]}